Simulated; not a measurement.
{"formula": "Cu2AuSi", "space_group": "Pmmm", "property": "optical response and colour of a metal", "method": {"name": "r²SCAN", "program": "dft", "known_error": "In our tests on 21 metals, its reflectance near 633 nm missed the measured one by 4 percentage points in the median, but by 19 to 28 in copper, TiN and AuAl₂, and in an earlier test by 38 in VN."}, "notes": ["The spectrum is that of independent particles, without local fields or spin–orbit coupling. The free electrons' damping isn't calculated, but taken as 0.1 eV. The transitions between bands are smeared by 0.1 eV, and their lifetimes, which would smooth peaks and dips, are left out.", "A reflectance is a flat surface's at normal incidence, and the colour is that of its mirror reflection in daylight. They and ε are means over polarisations. The film is free-standing and has that mean ε, and the sunlight is AM1.5G. The sphere is far smaller than the wavelength, and a value for a range is a mean over photon energy.", "r²SCAN puts the filled d bands of Cu and Au too high, so any transitions from them begin too low, in a true metal by some tenths of an eV.", "The lowest plasmon is taken as the first energy at which ε₁ rises through zero with an ε₂ under 2, or under 5 if that zero is sharp. The strongest peak of energy loss can lie far higher. Over 8 eV ε₁ often grazes zero, so the plasmon can be many eV wide, and another zero could have counted. Its energy hasn't been tested against measurement."], "values": {"unscreened_plasma_energy_of_free_electrons_eV": 7.45, "least_unscreened_plasma_energy_over_polarisations_eV": 7.08, "polarisation_of_plasmon_and_onset": "none, as they are those of the mean ε", "lowest_plasmon_eV": 16.24, "interband_onset_eV": null, "reflectance_percent": {"450 nm": 61, "550 nm": 70, "633 nm": 72, "650 nm": 73}, "permittivity_at_633_nm": {"ε1": -15, "ε2": 16}, "interband_ε2": {"0.5 eV": 59, "0.75 eV": 61, "1 eV": 47, "1.25 eV": 32, "1.5 eV": 23, "2 eV": 15, "3 eV": 10, "5 eV": 7.2}, "plasmonic_quality_−ε1/ε2_at_633_nm": 0.93, "colour_CIELAB": {"L*": 87, "a*": 0, "b*": 7, "C*": 7}, "sunlight_absorbed_by_an_opaque_piece_percent": 25, "daylight_through_a_10_nm_film_percent": 26, "width_of_hyperbolic_range_eV": 0.0, "absorption_of_a_small_sphere_in_water_um2_per_um3": {"400 to 700 nm": 17, "700 to 1350 nm": 2.7}, "mean_interband_ε2_from_800_to_2500_nm": 45}, "structure": {"cell": {"a": 2.902, "b": 3.529, "c": 5.261}, "sites": [["Cu", "2q", 0, 0, 0.2698], ["Au", "1f", 0.5, 0.5, 0], ["Si", "1h", 0.5, 0.5, 0.5]], "relaxed_in": "r²SCAN", "starting_structure": "a calculated one from the Alexandria database"}, "ground_state": {"method": "r²SCAN", "program": "dft", "energy_above_hull_meV_per_atom": 98, "magnetic_order": "none"}, "notes_on_the_results": {"notes": ["The free electrons' plasma energy is 7.45 eV (7.4 along a, 7.8 along b and 7.1 along c). With the transitions between bands, the lowest plasmon lies at 16.24 eV, where the mean ε₁ rises through zero and ε₂, with the free electrons' part, is 1.2.", "Up to 8 eV, the mean ε₂ of the transitions between bands has a local peak of 60 at 0.7 eV. It is already over 1 at 0.3 eV, the lowest energy that is looked at, so no onset is given. A clear window, in which it stays under 1 just above the plasmon, is looked for only where the plasmon lies under 5 eV.", "At 633 nm, by axis, ε is −23 + 14i along a, −14 + 13i along b and −7.2 + 21i along c. Depending on the polarisation, it reflects 81% along a, 74% along b and 62% along c, a contrast of 20 points by the unrounded values.", "The absorption of a small sphere of it in water has no strong, clear peak between 0.5 and 5 eV, but rises to 71 μm² per μm³ by 5 eV. The sphere's plasmon needs ε₁ near −3.5 and a small ε₂.", "The remaining notes are on the crystal's structure and ground state.", "The crystal's relaxation began in space group P2/m with 4 atoms in the primitive cell, and ended within 0.03 Å of the higher symmetry of space group Pmmm."]}, "run_times": {"this_property": ["r²SCAN single point with independent-particle optics (4 atoms, 1,056 k-points, 528-point k-mesh for the optics, 49 bands, k·p interpolation between the k-points): 19 s on 4 vCPUs (AMD EPYC)."]}}